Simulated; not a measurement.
{"formula": "K2BaMgSb2", "space_group": "Pmc2_1", "property": "orbital make-up of the electronic states", "method": {"name": "r²SCAN+rVV10, with Löwdin's projections of the states", "program": "our DFT code", "known_error": "In our tests on 61 crystals, our DFT code and VASP agreed within 0.05 eV on a centre and 1 point on a share nine times in ten, but another choice of orbitals often changes a share by 10 to 60% of itself, and typically moves a centre by 0.1 eV, or by 0.3 for an early metal's d and 0.7 for a metal's p."}, "notes": ["Our DFT code projects the states on free atoms' orbitals, made orthogonal by Löwdin's method, and our own script averages over energy, so counts and shares are approximate.", "A shell's centre is the mean energy of the middle 80% of its filled states, over all its element's atoms, and its marks are the means around their 10% and 90% points. Its count includes its share of the bonds, so a formally empty shell has one too.", "Energies are from the valence-band top, and states are counted down to −17 eV. A shell may have gaps between its marks, so its centre is a mean and needn't be a level. Weight in a distant band can pull a mark far out, and the centre too.", "The shares of the highest filled and the lowest empty state are means over any states that are degenerate with them. Those within 0.3 eV can differ, since a flatter band nearby can outweigh that state.", "The empty d shell of Ba is projected on for the shares, and not for the counts.", "The d shell of Ba is wide enough to take in part of the neighbours' states, so its weight in the filled states can be too high.", "These states are calculated without spin–orbit coupling, which would split Ba 5p and Sb 5p.", "The remaining notes are on the crystal's structure and ground state.", "Without spin–orbit coupling, a narrow gap in r²SCAN+rVV10 of a compound of Sb, Te, Hg or Tl can be too wide as well as too narrow.", "With spin–orbit coupling a gap in r²SCAN+rVV10 is usually too narrow, so it needn't be nearer the real one than the gap without."], "caution": "Some of these results are doubtful; see the notes after them.", "values": {"filled_shells": {"K 3p": {"electrons_per_atom": 6.0, "centre_eV": -14.83, "lower_mark_eV": -15.2, "upper_mark_eV": -14.5}, "Ba 5p": {"electrons_per_atom": 6.0, "centre_eV": -13.21, "lower_mark_eV": -13.3, "upper_mark_eV": -12.9}, "Sb 5s": {"electrons_per_atom": 1.8, "centre_eV": -8.01, "lower_mark_eV": -8.3, "upper_mark_eV": -7.3}, "Sb 5p": {"electrons_per_atom": 4.9, "centre_eV": -1.1, "lower_mark_eV": -2.5, "upper_mark_eV": -0.4}}, "shares_within_0.3_eV_of_the_valence_band_top_percent": {"Sb 5p": 87, "Ba 5d": 8, "the rest": 5}, "shares_within_0.3_eV_of_the_conduction_band_bottom_percent": {"Ba 5d": 30, "Sb 5s": 13, "Sb 5p": 12, "the rest": 46}, "shares_of_the_highest_filled_state_percent": {"Sb 5p": 90, "Ba 5d": 6, "the rest": 4}, "shares_of_the_lowest_empty_state_percent": {"Ba 5d": 22, "Sb 5s": 19, "Sb 5p": 6, "the rest": 54}}, "structure": {"cell": {"a": 5.089, "b": 9.8, "c": 8.508}, "sites": [["K", "2a", 0, 0.1581, 0], ["K", "2b", 0.5, 0.0757, 0.3201], ["Ba", "2a", 0, 0.4473, 0.3351], ["Mg", "2b", 0.5, 0.3221, 0.686], ["Sb", "2a", 0, 0.1844, 0.6045], ["Sb", "2b", 0.5, 0.3891, 0.0448]], "relaxed_in": "r²SCAN+rVV10", "starting_structure": "a calculated one, made by putting other elements into a structure from the Materials Project or the Crystallography Open Database and relaxing it with the learned potential PET-OMat"}, "ground_state": {"method": "r²SCAN+rVV10", "program": "our DFT code", "energy_above_hull_meV_per_atom": 16, "magnetic_order": "none"}, "notes_on_the_results": {"notes": ["The highest energy at which K 3p holds most of the states is −14.48 eV, and the next band begins 1.05 eV above that. The highest energy at which Ba 5p holds most of the states is −12.98 eV, and the next band begins 4.35 eV above that.", "The rest of the states lies in shells that aren't named, such as most elements' outer s, or in no orbital, as between the atoms. At the conduction-band bottom it is so large that the named shells are a poor description. Most metals' empty p shells aren't projected on, so their neighbours' counts and shares take in part of that weight."]}, "run_times": {"this_property": ["Our DFT code, r²SCAN+rVV10 single point with density of states, 2 runs (12 atoms, 45 k-points, 462-point k-mesh for the density of states): 66 to 83 s each on 16 vCPUs (Intel Xeon).", "Of these, the runs added for the analysis of the shells (methods run: r²SCAN+rVV10) used 22 vCPU-minutes.", "Of these, the runs added for the analysis of the band edges (methods run: r²SCAN+rVV10) used 18 vCPU-minutes.", "A calculation may also rest on runs that weren't added for it."]}}